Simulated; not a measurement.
{"formula": "Ba3In2Sn7", "space_group": "R-3m", "property": "orbital make-up of the electronic states", "method": {"name": "r²SCAN, with Löwdin's projections of the states", "program": "our DFT code", "known_error": "In our tests on 61 crystals, our DFT code and VASP agreed within 0.05 eV on a centre and 1 point on a share nine times in ten, but another choice of orbitals often changes a share by 10 to 60% of itself, and typically moves a centre by 0.1 eV, or by 0.3 for an early metal's d and 0.7 for a metal's p."}, "notes": ["Our DFT code projects the states on free atoms' orbitals, made orthogonal by Löwdin's method, and our own script averages over energy, so counts and shares are approximate.", "A shell's centre is the mean energy of the middle 80% of its filled states, over all its element's atoms, and its marks are the means around their 10% and 90% points. Its count includes its share of the bonds, so a formally empty shell has one too.", "Energies are from the Fermi level, and states are counted down to −17 eV. A shell may have gaps between its marks, so its centre is a mean and needn't be a level. Weight in a distant band can pull a mark far out, and the centre too.", "Densities of states are of both spins, and are converged to about 5%, except beside narrow peaks and in dips. Those at the Fermi level are averaged over about 0.1 eV, so beside a steep edge they take in its tail.", "The rest of the states lies in shells that aren't named, such as most elements' outer s, or in no orbital, as between the atoms. Most metals' empty p shells aren't projected on, so their neighbours' counts and shares take in part of that weight.", "The empty d shell of Ba is projected on for the shares, and not for the counts.", "The d shell of Ba is wide enough to take in part of the neighbours' states, so its weight at the Fermi level can be too high.", "These states are calculated without spin–orbit coupling, which would split Ba 5p, In 5p and Sn 5p.", "The remaining notes are on the crystal's structure and ground state.", "r²SCAN puts grey tin, the reference for Sn, about 0.1 eV per atom too far below white tin, the metal (against the real difference in Mehl et al., arXiv:2010.07168). So a metal's formation energy can be about 0.1 eV too high for each Sn atom, as our fit to measured intermetallics also finds, with a wide scatter. That changes its energy above the hull only where elemental Sn is a competing phase."], "values": {"filled_shells": {"Ba 5p": {"electrons_per_atom": 6.0, "centre_eV": -14.57, "lower_mark_eV": -14.9, "upper_mark_eV": -14.3}, "In 5s": {"electrons_per_atom": 1.4, "centre_eV": -4.84, "lower_mark_eV": -9.0, "upper_mark_eV": -0.8}, "In 5p": {"electrons_per_atom": 1.9, "centre_eV": -3.82, "lower_mark_eV": -9.1, "upper_mark_eV": -0.8}, "Sn 5s": {"electrons_per_atom": 1.6, "centre_eV": -6.93, "lower_mark_eV": -9.7, "upper_mark_eV": -2.3}, "Sn 5p": {"electrons_per_atom": 2.8, "centre_eV": -2.76, "lower_mark_eV": -7.4, "upper_mark_eV": -0.6}}, "states_at_the_fermi_level_per_eV_per_atom": 0.41, "mean_states_per_eV_per_atom_in_ranges_from_the_fermi_level": {"−1.5 to 0 eV": 0.47, "−0.3 to 0 eV": 0.37, "0 to 0.3 eV": 0.4, "0 to 1.5 eV": 0.62}, "shares_at_the_fermi_level_percent": {"Sn 5p": 47, "Ba 5d": 22, "Sn 5s": 11, "In 5p": 8, "In 5s": 7, "the rest": 5}, "states_at_the_fermi_level_per_eV_per_atom_of_its_element": {"Ba 5d": 0.36, "In 5s": 0.16, "In 5p": 0.21, "Sn 5s": 0.078, "Sn 5p": 0.33}}, "structure": {"cell": {"a": 6.609, "c": 30.481}, "sites": [["Ba", "3a", 0, 0, 0], ["Ba", "6c", 0, 0, 0.1407], ["In", "6c", 0, 0, 0.3409], ["Sn", "3b", 0, 0, 0.5], ["Sn", "18h", 0.156, 0.844, 0.251]], "relaxed_in": "r²SCAN", "starting_structure": "a calculated one from the Alexandria database"}, "ground_state": {"method": "r²SCAN", "program": "our DFT code", "energy_above_hull_meV_per_atom": 132, "magnetic_order": "none"}, "notes_on_the_results": {"notes": ["Within 1.5 eV of the Fermi level the density of states, per eV and atom and averaged over about 0.1 eV, is highest (0.86) at +1.35 eV. Within 1.5 eV of the Fermi level it is lowest (0.34) at −0.20 eV."]}, "run_times": {"this_property": ["Our DFT code, r²SCAN single point with density of states, 2 runs (12 atoms, 7×7×7 k-mesh, 12×12×12 k-mesh for the density of states): 54 to 58 s each on 16 vCPUs (AMD EPYC).", "Of these, the runs added for the analysis of the shells (methods run: r²SCAN) used 14 vCPU-minutes.", "Of these, the runs added for the analysis of the Fermi level (methods run: r²SCAN) used 15 vCPU-minutes.", "A calculation may also rest on runs that weren't added for it."]}}